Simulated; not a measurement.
{"formula": "CrFe2B4", "space_group": "Immm", "property": "magnetic moments under pressure", "method": {"name": "r²SCAN, from cells of slightly less and more volume with the shape and atoms relaxed, at 0 K", "program": "dft", "known_error": "In our tests of r²SCAN on three strongly magnetic metals, the net moment's fall with pressure was within 12% of the measured one in two of them, but three times too small in YFe₂, and in 29 crystals whose d ln m/d ln V was 1 or more, another meta-GGA found no magnetic order in half, and typically differed by a factor of two in the rest."}, "notes": ["The remaining notes are on the crystal's structure and ground state.", "r²SCAN puts the magnetic metals Cr, Fe and Co too low in energy beside many of their compounds, so one that has been made can seem unstable, most of all where that element is among its competing phases.", "r²SCAN can give a metal moments that are too large, or that the real one lacks, and can choose the wrong order."], "structure": {"cell": {"a": 2.989, "b": 2.954, "c": 12.474}, "sites": [["Cr", "2a", 0, 0, 0], ["Fe", "4j", 0.5, 0, 0.3157], ["B", "4i", 0, 0, 0.4317], ["B", "4j", 0.5, 0, 0.1463]], "relaxed_in": "r²SCAN", "starting_structure": "a calculated one, made by putting other elements into a structure from the Materials Project or the Crystallography Open Database and relaxing it with the learned potential PET-OMat"}, "values": {"log_moment_slope_with_log_volume": 2.1, "hydrostatic_bulk_modulus_GPa": 242}, "ground_state": {"method": "r²SCAN", "program": "dft", "energy_above_hull_meV_per_atom": 10, "magnetic_order": "antiferromagnetic"}, "notes_on_the_results": {"notes": ["With 2% less and more volume (steps of 0.02 in ln V), and the shape and atoms relaxed, in the same magnetic order, the pressure changes by +5.08 and −4.62 GPa, which is a bulk modulus of 242 GPa. Each 1% of volume changes a by 0.46%, b by 0.27% and c by 0.28%.", "The integral of the spin density's size, which is 0.80 μB per atom, changes by −4.19% when squeezed and by +4.22% when stretched, so d ln m/d ln V is 2.10."]}, "run_times": {"this_property": ["r²SCAN relaxation in a fixed cell, 6 runs (14 atoms, 792 k-points, spin-polarised): from 15 s (1 step) to 33 s (4 steps) on 16 vCPUs (AMD EPYC), summing to 2.7 min."]}}